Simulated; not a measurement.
{"material": "amorphous SiO₂/largely crystalline HfO₂ with an oxide layer of 75% Ce and 25% Sc", "family": "dipole layers between amorphous silica and largely crystalline hafnia", "design": {"dopant": "Ce", "codopant": "Sc", "share": 25}, "added_cations_1e14_per_cm2": {"Ce": 5.44, "Sc": 1.81}, "method": "Learned potentials made this structure. NEP89 quenched the two films, and PET-MAD relaxed them, and then, with every mass set to 25 u, melted the middle of the stack at 5000 K, held it at 3200 K for 4.5 ps, cooled it to 1400 K in 9 ps and then to 100 K, and relaxed it. r²SCAN at 500 eV (PAW, Γ point, dipole correction) then relaxed it for up to 12 steps, towards 0.12 eV/Å. Atoms tagged 0 stayed where the potentials put them, and those tagged 2 moved as one body. The undoped stacks' and crystalline oxides' values were calculated beforehand in the DFT code, with the same PAW files. A threshold shift is the vacuum step of a blank, which is the same stack with a layer of HfO₂, less this stack's.", "check_against_measurements": "This method missed its check: for six elements, differences between mean shifts were 0.32 V off, where 0.25 was allowed and predicting no change gives 0.44. That supports a large change's direction, and not its size. The other quantities are unchecked. No measured shift was compared for Ce. Measured with Sc alone, in other stacks: −0.05 V for a whole film of its oxide, with fixed charge taken out (Adachi et al., ECS Transactions 11(4), 157, 2007).", "limits": "There is no silicon channel, gate metal or fixed charge, and the layer was put at the interface by hand. The potentials have no explicit long-range electrostatics. PET-MAD's energies favour large dipoles more than r²SCAN's do, so it probably exaggerates differences between layers. The slab's free faces can set its gap. The melt's height is fixed by an assumed volume for each oxide, which the added thickness mostly repeats.", "note": "This is one small glass. Its step scatters from glass to glass by 0.6 to 1.2 V, depending on the layer, so only the mean of many is a prediction. A state's shares are as the DFT code divides it among the atoms, and another division would give other shares.", "zero_of_the_shifts": "The blank only adds HfO₂ to HfO₂, which should shift nothing, yet its vacuum step lies 0.26 ± 0.05 V from that of the stack with no layer, for an unknown cause. So the zero of these shifts is unsure by about that much, and those from the blank were mostly more negative than the measured ones.", "threshold_shift_of_all_cells_V": {"mean": -0.376, "standard_error": 0.057, "cells": 125, "mean_from_the_stack_with_no_layer": -0.111}, "r2SCAN": {"vacuum_step_hafnia_less_silica_eV": -1.596, "slab_gap_eV": 1.298, "highest_filled_state_shares": {"Si": 0.0, "O": 0.95, "Hf": 0.04, "Ce": 0.01, "Sc": 0.0}, "lowest_empty_state_shares": {"Si": 0.0, "O": 0.05, "Hf": 0.0, "Ce": 0.95, "Sc": 0.0}, "threshold_shift_V": -0.256, "largest_force_left_eV_per_angstrom": 1.995, "dopants": {"Ce": {"effective_coordination_number": 4.66, "oxygen_bond_angstrom": 2.217, "share_of_its_oxygens_on_Si": 0.75, "share_of_its_oxygens_on_Hf": 0.17}, "Sc": {"effective_coordination_number": 4.9, "oxygen_bond_angstrom": 2.092, "share_of_its_oxygens_on_Si": 0.27, "share_of_its_oxygens_on_Hf": 0.64}}, "Si_O_Si_bridges": 37, "oxygens_on_one_Si": 22, "O_O_bonds": 0}, "structure_from_the_learned_potentials": {"cell_angstrom": [10.5, 10.5, 29.0], "elements": "Si Si Si O O O O O Si O O O O O O O O O Si O Si O O O Si O O O O O Si O Si O O Si Si O Si Si Si O O O Si O O O Si O O Si O Si Si O O O O O O O O Si O O O Si Si O Si Si Hf O O Hf Hf O Hf O O O O O O Hf O Hf O Hf Hf O O Hf Hf O O O O Hf O O Hf O O O O Hf Hf Hf O Hf O O O O O Hf O O O O O Hf O Hf Hf O Hf O O O Hf O Hf O O O O O Hf O O O O O O Ce O Ce Sc O Ce O O Ce O Ce O O Sc O O O Ce O O", "tags": "10100011001001011011010010101011010110001111011001101101000110010101100012212221222112122222121212221112112111221111212111212122111122222121112111111111111111111111111", "positions_angstrom": [[2.216, 8.108, 13.785], [5.356, 6.507, 5.736], [5.476, 1.75, 9.08], [4.18, 5.397, 5.575], [1.628, 4.806, 5.503], [1.114, 8.47, 7.67], [5.018, 2.809, 10.222], [2.292, 4.043, 11.818], [8.049, 5.33, 5.948], [6.78, 2.412, 8.401], [8.275, 0.772, 18.041], [6.089, 2.103, 5.884], [2.906, 4.525, 7.799], [1.088, 3.063, 9.686], [0.042, 10.028, 5.871], [10.152, 9.27, 19.478], [7.153, 2.822, 13.877], [6.75, 5.894, 5.143], [2.902, 5.583, 9.011], [4.648, 9.766, 11.843], [1.043, 8.726, 6.078], [5.107, 8.017, 9.793], [2.514, 9.02, 5.519], [9.442, 9.755, 8.204], [0.882, 1.492, 9.387], [4.476, 9.098, 7.422], [0.278, 10.388, 14.502], [7.927, 3.803, 6.456], [6.532, 7.838, 13.954], [8.487, 1.21, 6.653], [8.371, 4.695, 10.896], [2.266, 0.632, 9.706], [0.017, 8.71, 8.828], [7.838, 3.206, 11.379], [3.513, 2.834, 5.862], [10.199, 6.913, 15.496], [7.728, 2.092, 12.541], [0.571, 7.324, 5.417], [4.574, 1.642, 6.235], [4.758, 7.742, 8.256], [5.265, 4.351, 10.682], [0.913, 7.337, 14.491], [5.797, 0.343, 9.779], [10.272, 0.959, 10.462], [0.358, 5.767, 5.856], [10.124, 4.404, 11.575], [0.777, 8.979, 10.22], [5.62, 6.753, 7.319], [9.351, 6.058, 8.382], [1.535, 5.584, 9.885], [9.018, 4.873, 9.406], [4.083, 9.208, 5.841], [4.145, 5.242, 9.954], [1.069, 4.258, 10.781], [9.804, 0.37, 7.075], [9.604, 7.417, 9.17], [4.896, 7.964, 5.117], [0.142, 5.61, 7.477], [4.504, 1.344, 7.84], [9.23, 1.725, 13.026], [6.674, 5.072, 10.245], [0.369, 1.413, 7.78], [4.37, 0.25, 5.418], [6.191, 3.475, 15.006], [9.456, 5.36, 5.121], [8.805, 7.037, 14.705], [3.315, 7.041, 8.422], [8.051, 8.418, 14.228], [6.095, 10.21, 11.239], [8.207, 6.273, 7.268], [3.06, 4.377, 6.176], [7.349, 2.369, 6.865], [8.332, 10.272, 19.8], [10.0, 5.305, 23.827], [6.503, 8.112, 23.882], [3.044, 9.372, 16.891], [1.254, 9.263, 23.451], [10.002, 0.055, 23.828], [8.251, 4.012, 23.456], [6.764, 1.228, 20.214], [1.252, 7.793, 22.061], [1.25, 5.269, 21.869], [3.001, 5.305, 23.823], [2.966, 0.95, 20.228], [8.874, 8.926, 12.921], [3.002, 1.429, 22.353], [10.0, 7.866, 16.816], [8.254, 9.262, 23.456], [6.499, 2.862, 23.883], [6.501, 1.426, 22.358], [1.251, 4.013, 23.451], [8.249, 2.541, 22.069], [6.71, 3.807, 19.782], [3.003, 6.679, 22.353], [8.398, 5.033, 19.764], [4.76, 0.018, 21.87], [10.324, 5.36, 15.939], [3.003, 8.115, 23.878], [4.757, 5.269, 21.871], [4.752, 4.013, 23.453], [3.182, 3.813, 20.276], [4.209, 9.406, 18.636], [1.091, 0.57, 19.478], [8.252, 7.792, 22.067], [6.593, 5.002, 15.126], [4.659, 4.548, 17.782], [8.251, 5.266, 21.873], [5.609, 7.68, 18.749], [0.27, 7.57, 18.59], [4.053, 2.646, 16.762], [4.754, 7.793, 22.065], [10.0, 1.427, 22.356], [6.359, 2.664, 16.429], [9.719, 6.616, 20.052], [1.15, 3.948, 14.101], [6.493, 6.357, 20.183], [8.251, 0.017, 21.873], [7.172, 2.471, 18.289], [6.501, 5.303, 23.83], [1.148, 5.381, 18.524], [3.952, 6.453, 19.343], [3.051, 7.003, 12.923], [1.25, 0.018, 21.869], [1.234, 4.036, 20.023], [10.005, 8.114, 23.879], [4.889, 0.375, 19.722], [4.756, 9.263, 23.454], [1.25, 2.542, 22.062], [3.117, 5.857, 17.344], [2.056, 7.656, 17.751], [5.062, 1.948, 18.49], [2.954, 8.85, 14.995], [6.503, 6.676, 22.357], [4.752, 2.543, 22.063], [10.001, 6.678, 22.354], [6.502, 0.053, 23.832], [3.003, 0.055, 23.821], [6.882, 7.029, 17.429], [3.0, 2.865, 23.877], [3.535, 0.788, 16.542], [4.872, 4.692, 19.81], [1.259, 10.25, 17.647], [10.002, 2.864, 23.88], [9.835, 3.926, 20.492], [3.748, 5.842, 15.38], [6.57, 9.263, 19.626], [4.586, 3.184, 14.804], [9.772, 0.225, 16.121], [5.137, 4.773, 12.254], [3.226, 4.832, 13.567], [5.886, 6.741, 15.719], [8.668, 3.868, 18.086], [2.977, 9.294, 10.584], [8.1, 9.582, 15.351], [1.014, 2.469, 18.726], [9.764, 3.87, 14.03], [4.458, 7.583, 16.968], [10.306, 10.267, 12.247], [9.865, 1.15, 20.314], [9.924, 2.51, 15.824], [0.334, 3.738, 17.115], [8.148, 5.938, 11.96], [7.078, 8.935, 11.155], [6.827, 0.84, 12.145], [6.348, 7.06, 11.688], [1.826, 9.222, 12.607], [2.398, 3.848, 16.734]]}, "structure_after_r2SCAN": {"cell_angstrom": [10.5, 10.5, 29.0], "elements": "Si Si Si O O O O O Si O O O O O O O O O Si O Si O O O Si O O O O O Si O Si O O Si Si O Si Si Si O O O Si O O O Si O O Si O Si Si O O O O O O O O Si O O O Si Si O Si Si Hf O O Hf Hf O Hf O O O O O O Hf O Hf O Hf Hf O O Hf Hf O O O O Hf O O Hf O O O O Hf Hf Hf O Hf O O O O O Hf O O O O O Hf O Hf Hf O Hf O O O Hf O Hf O O O O O Hf O O O O O O Ce O Ce Sc O Ce O O Ce O Ce O O Sc O O O Ce O O", "tags": "10100011001001011011010010101011010110001111011001101101000110010101100012212221222112122222121212221112112111221111212111212122111122222121112111111111111111111111111", "positions_angstrom": [[2.877, 8.073, 13.604], [5.356, 6.507, 5.736], [5.501, 1.706, 9.064], [4.18, 5.397, 5.575], [1.628, 4.806, 5.503], [1.114, 8.47, 7.67], [4.918, 2.71, 10.203], [2.683, 4.076, 11.794], [8.049, 5.33, 5.948], [6.78, 2.412, 8.401], [8.855, 0.908, 17.84], [6.089, 2.103, 5.884], [2.906, 4.525, 7.799], [1.218, 3.077, 9.753], [0.042, 10.028, 5.871], [10.663, 9.403, 19.02], [7.569, 2.869, 13.716], [6.75, 5.894, 5.143], [2.898, 5.59, 8.996], [4.6, 10.066, 11.771], [1.043, 8.726, 6.078], [5.083, 8.073, 9.787], [2.514, 9.02, 5.519], [9.442, 9.755, 8.204], [0.916, 1.543, 9.351], [4.476, 9.098, 7.422], [0.687, 10.361, 14.285], [7.927, 3.803, 6.456], [7.027, 7.808, 13.975], [8.487, 1.21, 6.653], [7.961, 4.684, 10.643], [2.301, 0.674, 9.645], [0.017, 8.71, 8.828], [8.065, 3.132, 11.173], [3.513, 2.834, 5.862], [10.85, 6.862, 15.117], [7.998, 2.06, 12.374], [0.571, 7.324, 5.417], [4.574, 1.642, 6.235], [4.758, 7.742, 8.256], [5.14, 4.253, 10.646], [1.731, 6.994, 14.207], [5.937, 0.312, 9.729], [10.316, 0.974, 10.389], [0.358, 5.767, 5.856], [10.572, 4.399, 11.864], [0.849, 8.994, 10.176], [5.62, 6.753, 7.319], [9.351, 6.058, 8.382], [1.581, 5.598, 9.929], [9.066, 4.894, 9.464], [4.083, 9.208, 5.841], [4.122, 5.265, 9.961], [1.345, 4.254, 10.882], [9.804, 0.37, 7.075], [9.61, 7.419, 9.165], [4.896, 7.964, 5.117], [0.142, 5.61, 7.477], [4.504, 1.344, 7.84], [9.492, 1.664, 12.848], [6.518, 4.863, 9.977], [0.369, 1.413, 7.78], [4.37, 0.25, 5.418], [6.704, 3.583, 14.867], [9.456, 5.36, 5.121], [9.574, 7.22, 14.212], [3.315, 7.041, 8.422], [8.528, 8.479, 14.064], [6.126, 10.276, 11.256], [8.207, 6.273, 7.268], [3.06, 4.377, 6.176], [7.349, 2.369, 6.865], [8.967, 10.42, 19.603], [10.67, 5.475, 23.623], [7.173, 8.282, 23.678], [3.676, 9.513, 16.745], [1.924, 9.433, 23.247], [10.672, 0.225, 23.624], [8.921, 4.182, 23.252], [7.426, 1.395, 20.008], [1.922, 7.963, 21.857], [1.92, 5.439, 21.665], [3.671, 5.475, 23.618], [3.62, 1.096, 20.016], [8.988, 9.214, 12.696], [3.672, 1.599, 22.148], [10.791, 7.848, 16.415], [8.924, 9.432, 23.251], [7.169, 3.032, 23.679], [7.171, 1.596, 22.154], [1.921, 4.183, 23.246], [8.919, 2.711, 21.865], [7.368, 3.964, 19.625], [3.673, 6.849, 22.148], [9.028, 5.201, 19.571], [5.43, 0.188, 21.666], [10.761, 5.322, 15.593], [3.673, 8.285, 23.674], [5.427, 5.439, 21.667], [5.422, 4.183, 23.249], [3.789, 3.949, 20.077], [4.867, 9.558, 18.472], [1.76, 0.757, 19.245], [8.922, 7.962, 21.862], [7.206, 5.078, 14.936], [5.272, 4.735, 17.61], [8.921, 5.436, 21.668], [6.232, 7.823, 18.63], [0.846, 7.653, 18.298], [4.646, 2.779, 16.682], [5.424, 7.963, 21.86], [10.67, 1.597, 22.151], [6.914, 2.795, 16.293], [10.413, 6.755, 19.873], [1.626, 3.552, 14.141], [7.162, 6.514, 20.01], [8.921, 0.187, 21.669], [7.822, 2.636, 18.122], [7.171, 5.473, 23.626], [1.748, 5.524, 18.234], [4.583, 6.577, 19.242], [3.996, 7.14, 12.839], [1.92, 0.188, 21.664], [1.839, 4.228, 19.807], [10.675, 8.284, 23.674], [5.542, 0.533, 19.542], [5.425, 9.433, 23.249], [1.92, 2.712, 21.857], [3.715, 6.024, 17.256], [2.703, 7.875, 17.773], [5.676, 2.193, 18.406], [3.372, 8.929, 14.863], [7.173, 6.846, 22.152], [5.422, 2.713, 21.859], [10.671, 6.848, 22.15], [7.172, 0.223, 23.627], [3.673, 0.225, 23.617], [7.491, 7.112, 17.32], [3.67, 3.035, 23.672], [4.232, 0.905, 16.421], [5.5, 4.783, 19.653], [1.919, 10.435, 17.414], [10.672, 3.034, 23.676], [10.469, 4.059, 20.283], [4.345, 5.951, 15.282], [7.21, 9.408, 19.475], [5.097, 3.306, 14.722], [10.31, 0.178, 16.047], [5.287, 4.661, 12.218], [3.462, 4.726, 13.715], [6.433, 6.748, 15.674], [9.291, 4.033, 17.894], [3.117, 9.358, 10.398], [8.635, 9.508, 15.306], [1.68, 2.629, 18.518], [10.166, 3.721, 13.851], [5.034, 7.707, 16.85], [10.68, 10.285, 12.155], [10.537, 1.258, 20.099], [10.372, 2.398, 15.798], [0.934, 3.769, 16.824], [7.968, 5.815, 11.805], [6.916, 8.878, 11.34], [6.955, 0.89, 12.088], [6.148, 7.029, 11.874], [2.201, 8.97, 12.414], [3.004, 4.001, 16.507]]}, "run_times": ["melt and quench of 2 cells with the learned potential PET-MAD, 64 runs (167 atoms): 2,553 to 7,236 s each on 4 vCPUs (AMD EPYC, Intel Xeon).", "r²SCAN relaxation, 128 runs (167 atoms): 514 to 8,829 s each on 16 vCPUs (AMD EPYC, Intel Xeon).", "HSE06 single point, 4 runs (167 atoms): 463 to 1,348 s each on 16 vCPUs (AMD EPYC, Intel Xeon)."]}